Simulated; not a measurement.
{"formula": "CsSnSbF6", "space_group": "P3", "property": "orbital make-up of the electronic states", "method": {"name": "r²SCAN, with Löwdin's projections of the states", "program": "our DFT code", "known_error": "In our tests on 61 crystals, our DFT code and VASP agreed within 0.05 eV on a centre and 1 point on a share nine times in ten, but another choice of orbitals often changes a share by 10 to 60% of itself, and typically moves a centre by 0.1 eV, or by 0.3 for an early metal's d and 0.7 for a metal's p."}, "notes": ["Our DFT code projects the states on free atoms' orbitals, made orthogonal by Löwdin's method, and our own script averages over energy, so counts and shares are approximate.", "A shell's centre is the mean energy of the middle 80% of its filled states, over all its element's atoms, and its marks are the means around their 10% and 90% points. Its count includes its share of the bonds, so a formally empty shell has one too.", "What a shell has below the lowest energy that is counted, as in the 2s bands of N, O and F, is left out, so its count can be short.", "Energies are from the valence-band top, and states are counted down to −12 eV, or −17 for Cs 5p, Sn 5s and Sb 5s. A shell may have gaps between its marks, so its centre is a mean and needn't be a level. Weight in a distant band can pull a mark far out, and the centre too.", "The shares of the highest filled and the lowest empty state are means over any states that are degenerate with them. Those within 0.3 eV can differ, since a flatter band nearby can outweigh that state.", "The rest of the states lies in shells that aren't named, such as most elements' outer s, or in no orbital, as between the atoms. Most metals' empty p shells aren't projected on, so their neighbours' counts and shares take in part of that weight.", "The empty d shell of Cs isn't projected on, so the other atoms' shares take in part of that weight.", "These states are calculated without spin–orbit coupling, which would split Cs 5p, Sb 5p and Sn 5p.", "The remaining notes are on the crystal's structure and ground state.", "The gap of a halide in r²SCAN is typically 25 to 35% too narrow, by our tests."], "values": {"filled_shells": {"Cs 5p": {"electrons_per_atom": 6.0, "centre_eV": -6.54, "lower_mark_eV": -6.8, "upper_mark_eV": -5.2}, "Sn 5s": {"electrons_per_atom": 1.7, "centre_eV": -2.74, "lower_mark_eV": -6.6, "upper_mark_eV": -0.2}, "Sn 5p": {"electrons_per_atom": 0.9, "centre_eV": -2.69, "lower_mark_eV": -4.9, "upper_mark_eV": -0.2}, "Sb 5s": {"electrons_per_atom": 1.6, "centre_eV": -5.74, "lower_mark_eV": -8.7, "upper_mark_eV": -1.0}, "Sb 5p": {"electrons_per_atom": 1.2, "centre_eV": -4.18, "lower_mark_eV": -5.6, "upper_mark_eV": -1.1}, "F 2p": {"electrons_per_atom": 5.6, "centre_eV": -3.69, "lower_mark_eV": -5.7, "upper_mark_eV": -2.5}}, "shares_within_0.3_eV_of_the_valence_band_top_percent": {"Sn 5s": 42, "F 2p": 34, "Sn 5p": 16, "Sb 5s": 4, "Sb 5p": 3, "the rest": 2}, "shares_within_0.3_eV_of_the_conduction_band_bottom_percent": {"Sn 5p": 31, "Sb 5p": 30, "F 2p": 10, "the rest": 28}, "shares_of_the_highest_filled_state_percent": {"Sn 5s": 39, "F 2p": 37, "Sn 5p": 16, "Sb 5s": 4, "Sb 5p": 3, "the rest": 1}, "shares_of_the_lowest_empty_state_percent": {"Sn 5p": 29, "Sb 5p": 28, "F 2p": 11, "the rest": 31}}, "structure": {"cell": {"a": 6.679, "c": 4.792}, "sites": [["Cs", "1a", 0, 0, 0], ["Sn", "1b", "1/3", "2/3", 0.4701], ["Sb", "1c", "2/3", "1/3", 0.6379], ["F", "3d", 0.0747, 0.4389, 0.7385], ["F", "3d", 0.408, 0.2702, 0.3865]], "relaxed_in": "r²SCAN", "starting_structure": "a calculated one from the Alexandria database"}, "ground_state": {"method": "r²SCAN", "program": "our DFT code", "energy_above_hull_meV_per_atom": 29, "magnetic_order": "none"}, "notes_on_the_results": {"notes": ["The highest energy at which Cs 5p holds most of the states is −6.36 eV, with no empty range between that and the next filled states."]}, "run_times": {"this_property": ["Our DFT code, r²SCAN single point with density of states (9 atoms, 150 k-points, 1,200-point k-mesh for the density of states): 27 s on 16 vCPUs (Intel Xeon)."]}}